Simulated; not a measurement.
{"material": "amorphous SiO₂/largely crystalline HfO₂ with an oxide layer of 75% B and 25% Nb", "family": "dipole layers between amorphous silica and largely crystalline hafnia", "design": {"dopant": "Nb", "codopant": "B", "share": 75}, "added_cations_1e14_per_cm2": {"B": 5.44, "Nb": 1.81}, "method": "Learned potentials made this structure. NEP89 quenched the two films, and PET-MAD relaxed them, and then, with every mass set to 25 u, melted the middle of the stack at 5000 K, held it at 3200 K for 4.5 ps, cooled it to 1400 K in 9 ps and then to 100 K, and relaxed it. r²SCAN at 500 eV (PAW, Γ point, dipole correction) then relaxed it for up to 12 steps, towards 0.12 eV/Å. Atoms tagged 0 stayed where the potentials put them, and those tagged 2 moved as one body. The undoped stacks' and crystalline oxides' values were calculated beforehand in the DFT code, with the same PAW files. A threshold shift is the vacuum step of a blank, which is the same stack with a layer of HfO₂, less this stack's.", "check_against_measurements": "This method missed its check: for six elements, differences between mean shifts were 0.32 V off, where 0.25 was allowed and predicting no change gives 0.44. That supports a large change's direction, and not its size. The other quantities are unchecked. No measured shift was compared for B. No measured shift was compared for Nb.", "limits": "There is no silicon channel, gate metal or fixed charge, and the layer was put at the interface by hand. The potentials have no explicit long-range electrostatics. PET-MAD's energies favour large dipoles more than r²SCAN's do, so it probably exaggerates differences between layers. The slab's free faces can set its gap. The melt's height is fixed by an assumed volume for each oxide, which the added thickness mostly repeats.", "note": "This is one small glass. Its step scatters from glass to glass by 0.6 to 1.2 V, depending on the layer, so only the mean of many is a prediction. A state's shares are as the DFT code divides it among the atoms, and another division would give other shares.", "zero_of_the_shifts": "The blank only adds HfO₂ to HfO₂, which should shift nothing, yet its vacuum step lies 0.26 ± 0.05 V from that of the stack with no layer, for an unknown cause. So the zero of these shifts is unsure by about that much, and those from the blank were mostly more negative than the measured ones. This layer's mean shift is negative from the blank and positive from the stack with no layer, so the calculation doesn't show which way it moves a threshold.", "threshold_shift_of_all_cells_V": {"mean": -0.099, "standard_error": 0.079, "cells": 126, "mean_from_the_stack_with_no_layer": 0.168}, "r2SCAN": {"vacuum_step_hafnia_less_silica_eV": -3.799, "slab_gap_eV": 1.362, "highest_filled_state_shares": {"Si": 0.05, "O": 0.95, "Hf": 0.0, "B": 0.0, "Nb": 0.0}, "lowest_empty_state_shares": {"Si": 0.0, "O": 0.31, "Hf": 0.06, "B": 0.0, "Nb": 0.63}, "threshold_shift_V": 1.397, "largest_force_left_eV_per_angstrom": 0.623, "dopants": {"B": {"effective_coordination_number": 2.98, "oxygen_bond_angstrom": 1.368, "share_of_its_oxygens_on_Si": 0.44, "share_of_its_oxygens_on_Hf": 0.38}, "Nb": {"effective_coordination_number": 4.11, "oxygen_bond_angstrom": 1.88, "share_of_its_oxygens_on_Si": 0.11, "share_of_its_oxygens_on_Hf": 0.67}}, "Si_O_Si_bridges": 43, "oxygens_on_one_Si": 11, "O_O_bonds": 0}, "structure_from_the_learned_potentials": {"cell_angstrom": [10.5, 10.5, 29.0], "elements": "Si O O O O O Si Si Si O O Si O O O O Si O Si O O Si Si O O O Si O O Si O O Si Si O Si O Si O O Si Si Si O O O O O Si O O O O O O O O O Si O O O Si O Si O Si O O O Si O Hf Hf Hf O O O O O O O O O O O O Hf Hf Hf O O Hf Hf Hf O Hf Hf O Hf Hf O O O O O Hf O O O Hf Hf O Hf O O O Hf O Hf O O O O O O O O Hf O O O O O O Hf Hf Hf O Hf O O O O O O O O B O B O O B O Nb O Nb B O O O B O O B", "tags": "1110001011101001010110000001010001111000110010010101001010110110100101012222112221122111111211222121212111221111211122122111122222122121222111221111111111111111111111", "positions_angstrom": [[9.024, 5.013, 11.56], [8.902, 5.355, 10.002], [4.57, 10.139, 9.948], [1.648, 9.165, 5.755], [3.771, 7.743, 5.377], [7.476, 1.032, 6.018], [3.214, 2.164, 12.461], [8.667, 5.42, 8.431], [6.191, 4.952, 12.086], [2.071, 3.28, 12.3], [5.408, 3.916, 11.161], [5.131, 8.196, 6.164], [9.387, 8.785, 11.534], [7.151, 5.95, 8.311], [3.136, 3.356, 7.32], [6.214, 6.435, 11.471], [9.757, 3.975, 6.408], [7.696, 4.345, 12.204], [4.71, 3.02, 7.292], [3.758, 2.001, 10.979], [1.769, 4.182, 9.662], [0.182, 9.459, 6.371], [2.316, 7.725, 6.073], [6.136, 0.165, 8.04], [9.752, 8.157, 6.033], [8.655, 4.036, 7.597], [6.038, 0.501, 6.48], [2.325, 9.54, 11.341], [9.465, 2.635, 5.603], [1.36, 4.281, 11.252], [4.958, 1.707, 6.354], [1.26, 6.576, 5.654], [10.224, 6.617, 6.218], [3.779, 9.061, 10.811], [5.815, 6.08, 16.052], [5.182, 2.491, 10.396], [8.99, 8.376, 14.169], [5.891, 5.716, 7.322], [1.317, 1.88, 8.622], [0.708, 3.971, 7.126], [6.309, 10.38, 9.739], [5.289, 4.917, 15.113], [0.189, 0.71, 8.78], [9.818, 6.382, 7.79], [4.494, 10.445, 17.961], [0.458, 9.828, 7.947], [9.933, 0.17, 5.655], [6.238, 1.334, 10.624], [9.016, 1.282, 6.371], [4.236, 2.488, 13.676], [6.062, 6.858, 6.148], [0.012, 0.461, 10.363], [9.345, 1.273, 7.992], [4.539, 5.926, 8.214], [3.507, 7.665, 10.009], [2.402, 7.455, 7.683], [9.206, 6.352, 12.437], [9.585, 5.311, 5.48], [9.202, 10.367, 11.158], [1.678, 5.776, 11.84], [4.741, 8.423, 7.735], [4.601, 8.535, 12.124], [9.747, 7.841, 12.782], [5.104, 2.772, 8.836], [6.098, 8.034, 11.731], [5.697, 9.625, 5.657], [1.774, 3.389, 8.191], [10.288, 4.009, 11.585], [5.662, 4.224, 6.722], [5.484, 5.139, 13.554], [3.788, 7.325, 8.49], [6.522, 8.775, 10.381], [4.423, 4.486, 23.183], [7.924, 9.739, 23.202], [6.173, 1.822, 22.087], [7.923, 0.707, 21.809], [4.281, 5.611, 18.623], [8.039, 7.401, 18.062], [6.175, 8.444, 23.571], [4.424, 3.233, 21.598], [7.927, 8.488, 21.616], [9.641, 9.836, 19.686], [6.279, 9.899, 19.893], [6.171, 5.633, 23.616], [6.17, 0.388, 23.623], [6.112, 2.262, 19.945], [3.896, 2.623, 17.666], [1.767, 4.569, 15.792], [4.633, 8.948, 19.508], [6.281, 6.348, 17.974], [0.722, 9.963, 12.997], [4.423, 0.706, 21.801], [9.758, 6.208, 18.242], [0.868, 3.524, 19.411], [4.423, 9.74, 23.198], [0.923, 0.707, 21.802], [0.923, 4.488, 23.189], [7.861, 3.262, 19.553], [4.426, 8.486, 21.615], [4.18, 2.178, 15.609], [7.922, 4.486, 23.187], [0.802, 7.544, 13.134], [2.673, 0.39, 23.619], [8.052, 0.025, 10.075], [7.873, 10.227, 17.764], [2.807, 7.139, 19.832], [2.675, 7.076, 22.096], [9.67, 3.194, 23.562], [9.624, 2.015, 19.926], [8.316, 5.196, 17.01], [4.475, 3.478, 19.394], [0.915, 8.682, 19.415], [9.676, 8.446, 23.572], [7.876, 8.772, 19.58], [1.749, 2.752, 15.16], [0.853, 2.118, 18.005], [7.924, 5.962, 21.803], [9.672, 1.825, 22.091], [9.566, 4.56, 19.505], [9.675, 7.077, 22.097], [2.675, 5.635, 23.616], [0.887, 10.168, 17.93], [2.704, 9.755, 19.63], [9.729, 7.292, 19.996], [2.721, 2.11, 19.887], [2.674, 3.194, 23.554], [0.919, 3.234, 21.605], [9.674, 0.389, 23.623], [2.673, 1.823, 22.085], [7.923, 3.234, 21.602], [9.277, 3.413, 15.063], [9.673, 5.634, 23.617], [0.925, 5.959, 21.802], [0.804, 4.796, 17.556], [0.924, 8.485, 21.615], [9.741, 0.779, 18.285], [0.923, 9.741, 23.198], [6.174, 7.077, 22.095], [6.172, 3.192, 23.556], [2.636, 0.807, 18.227], [2.563, 4.701, 19.76], [6.436, 4.475, 18.833], [4.425, 5.959, 21.798], [2.673, 8.447, 23.569], [6.923, 8.393, 13.084], [7.005, 9.013, 15.38], [9.274, 0.649, 12.709], [2.596, 0.765, 12.99], [1.91, 10.234, 12.404], [0.266, 0.942, 14.752], [7.635, 8.59, 14.197], [5.674, 0.874, 15.852], [8.349, 2.382, 17.673], [1.329, 6.302, 13.051], [6.12, 3.522, 15.546], [8.005, 3.571, 16.194], [1.449, 5.622, 14.254], [6.229, 9.895, 16.845], [3.173, 5.894, 19.374], [3.785, 4.449, 15.606], [0.699, 7.47, 17.886], [5.444, 8.25, 17.658], [1.467, 1.398, 15.251], [6.157, 7.297, 19.929], [2.534, 0.801, 15.962], [10.37, 0.408, 13.5]]}, "structure_after_r2SCAN": {"cell_angstrom": [10.5, 10.5, 29.0], "elements": "Si O O O O O Si Si Si O O Si O O O O Si O Si O O Si Si O O O Si O O Si O O Si Si O Si O Si O O Si Si Si O O O O O Si O O O O O O O O O Si O O O Si O Si O Si O O O Si O Hf Hf Hf O O O O O O O O O O O O Hf Hf Hf O O Hf Hf Hf O Hf Hf O Hf Hf O O O O O Hf O O O Hf Hf O Hf O O O Hf O Hf O O O O O O O O Hf O O O O O O Hf Hf Hf O Hf O O O O O O O O B O B O O B O Nb O Nb B O O O B O O B", "tags": "1110001011101001010110000001010001111000110010010101001010110110100101012222112221122111111211222121212111221111211122122111122222122121222111221111111111111111111111", "positions_angstrom": [[9.07, 5.002, 11.554], [8.922, 5.303, 10.002], [4.564, 10.069, 9.923], [1.648, 9.165, 5.755], [3.771, 7.743, 5.377], [7.476, 1.032, 6.018], [3.145, 2.212, 12.251], [8.667, 5.42, 8.431], [6.195, 4.899, 11.949], [2.307, 3.558, 12.214], [5.437, 3.761, 11.158], [5.131, 8.196, 6.164], [9.401, 8.766, 11.441], [7.151, 5.95, 8.311], [3.136, 3.356, 7.32], [6.224, 6.329, 11.226], [9.757, 3.975, 6.408], [7.725, 4.367, 12.237], [4.71, 3.02, 7.292], [3.637, 1.938, 10.776], [1.767, 4.226, 9.611], [0.182, 9.459, 6.371], [2.316, 7.725, 6.073], [6.136, 0.165, 8.04], [9.752, 8.157, 6.033], [8.655, 4.036, 7.597], [6.038, 0.501, 6.48], [2.405, 9.519, 11.442], [9.465, 2.635, 5.603], [1.404, 4.396, 11.177], [4.958, 1.707, 6.354], [1.26, 6.576, 5.654], [10.224, 6.617, 6.218], [3.803, 9.008, 10.818], [5.715, 6.068, 15.775], [5.141, 2.385, 10.355], [9.042, 8.386, 14.078], [5.891, 5.716, 7.322], [1.317, 1.88, 8.622], [0.708, 3.971, 7.126], [6.294, 10.33, 9.694], [5.252, 4.858, 14.866], [0.189, 0.71, 8.78], [9.818, 6.382, 7.79], [4.476, 10.356, 17.578], [0.458, 9.828, 7.947], [9.933, 0.17, 5.655], [6.172, 1.232, 10.663], [9.016, 1.282, 6.371], [4.271, 2.256, 13.406], [6.062, 6.858, 6.148], [0.008, 0.463, 10.368], [9.345, 1.273, 7.992], [4.539, 5.926, 8.214], [3.492, 7.626, 10.021], [2.402, 7.455, 7.683], [9.267, 6.346, 12.417], [9.585, 5.311, 5.48], [9.172, 10.348, 11.091], [1.659, 5.933, 11.632], [4.741, 8.423, 7.735], [4.695, 8.463, 12.08], [9.802, 7.848, 12.688], [5.104, 2.772, 8.836], [6.143, 7.914, 11.569], [5.697, 9.625, 5.657], [1.774, 3.389, 8.191], [10.373, 4.036, 11.633], [5.662, 4.224, 6.722], [5.371, 5.176, 13.325], [3.788, 7.325, 8.49], [6.545, 8.706, 10.253], [4.465, 4.417, 22.781], [7.965, 9.669, 22.799], [6.215, 1.752, 21.684], [7.965, 0.637, 21.407], [4.307, 5.557, 18.229], [8.085, 7.369, 17.687], [6.217, 8.375, 23.168], [4.466, 3.164, 21.196], [7.969, 8.418, 21.214], [9.685, 9.782, 19.283], [6.289, 9.854, 19.48], [6.213, 5.564, 23.214], [6.212, 0.318, 23.22], [6.174, 2.186, 19.547], [3.956, 2.524, 17.381], [1.631, 4.452, 15.42], [4.647, 8.872, 19.116], [6.306, 6.302, 17.633], [0.65, 9.936, 12.957], [4.465, 0.636, 21.399], [9.791, 6.17, 17.88], [0.908, 3.473, 19.019], [4.464, 9.671, 22.796], [0.965, 0.638, 21.4], [0.965, 4.418, 22.786], [7.9, 3.2, 19.129], [4.467, 8.416, 21.213], [4.17, 2.108, 15.314], [7.964, 4.416, 22.785], [0.848, 7.602, 13.064], [2.715, 0.321, 23.217], [8.024, 0.017, 10.032], [7.932, 10.223, 17.415], [2.849, 7.081, 19.436], [2.717, 7.007, 21.693], [9.712, 3.125, 23.16], [9.654, 1.941, 19.512], [8.223, 5.133, 16.728], [4.534, 3.454, 19.035], [0.95, 8.625, 19.015], [9.718, 8.377, 23.17], [7.907, 8.751, 19.18], [1.85, 2.626, 14.853], [0.906, 2.077, 17.609], [7.966, 5.892, 21.401], [9.714, 1.755, 21.688], [9.585, 4.5, 19.125], [9.716, 7.008, 21.694], [2.717, 5.565, 23.214], [0.939, 10.111, 17.568], [2.73, 9.699, 19.294], [9.776, 7.231, 19.616], [2.724, 2.05, 19.54], [2.716, 3.125, 23.152], [0.96, 3.165, 21.202], [9.716, 0.32, 23.221], [2.715, 1.754, 21.683], [7.964, 3.165, 21.199], [9.817, 3.902, 14.957], [9.715, 5.565, 23.214], [0.967, 5.89, 21.4], [0.881, 4.771, 17.285], [0.965, 8.415, 21.212], [9.79, 0.716, 17.858], [0.965, 9.672, 22.795], [6.216, 7.007, 21.693], [6.214, 3.123, 23.153], [2.668, 0.741, 17.898], [2.61, 4.644, 19.399], [6.454, 4.475, 18.625], [4.466, 5.89, 21.396], [2.715, 8.377, 23.166], [7.045, 8.136, 12.899], [6.975, 8.979, 15.102], [9.191, 0.618, 12.667], [2.207, 1.014, 12.751], [1.792, 10.294, 12.318], [0.183, 0.93, 14.696], [7.681, 8.498, 14.004], [5.765, 0.902, 15.598], [8.456, 2.405, 17.188], [1.426, 6.405, 12.88], [6.298, 3.582, 15.204], [8.248, 3.627, 15.733], [1.682, 5.714, 14.033], [6.247, 9.897, 16.536], [3.204, 5.83, 18.975], [3.779, 4.277, 15.34], [0.709, 7.436, 17.49], [5.494, 8.204, 17.327], [1.492, 1.308, 14.997], [6.2, 7.257, 19.569], [2.571, 0.68, 15.656], [10.286, 0.373, 13.442]]}, "run_times": ["melt and quench of 2 cells with the learned potential PET-MAD, 64 runs (166 atoms): 2,622 to 7,358 s each on 4 vCPUs (AMD EPYC, Intel Xeon).", "r²SCAN relaxation, 128 runs (166 atoms): 108 to 1,376 s each on 16 vCPUs (AMD EPYC, Intel Xeon).", "HSE06 single point, 4 runs (166 atoms): 600 to 848 s each on 16 vCPUs (AMD EPYC, Intel Xeon)."]}